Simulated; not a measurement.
{"formula": "Pm2NpN4", "space_group": "Pbam", "property": "band gap", "method": {"name": "HSE06, without phonons or spin–orbit coupling", "program": "our DFT code", "known_error": "We have no test on such magnets, and in our tests on four magnetic dioxides of actinides HSE06 missed the measured gap by 0.3 eV on average."}, "notes": ["Whether the gap is direct is judged in the zone of the magnetic cell, which is twice as large as the crystal's primitive cell and folds its bands.", "Real 4f levels can lie within the gap, and absorb light below it.", "Spin–orbit coupling, which is left out, splits a partly filled f shell, and may change this gap markedly.", "The remaining notes are on the crystal's structure and ground state.", "Pm is calculated as trivalent, with its 4f electrons held in the core, so their moment and levels are left out. Its PAW file is pslibrary's, regenerated with an added f projector that was set by agreement with VASP.", "A partly filled 5f shell has several states in r²SCAN, and a calculation can end in one that is up to 0.1 eV per atom above the lowest, with another gap and another ranking of the magnetic orders.", "The ground state's moments on neptunium are the spins alone, without the orbital moments that spin–orbit coupling brings. The real moments on neptunium, and their order, may be quite different, or they may vanish.", "r²SCAN puts the filled 5f levels of neptunium too high and the empty ones too low, so the real gap may be much wider than r²SCAN's.", "The ground state's values with spin–orbit coupling are our DFT code's without it, plus the changes that VASP finds in r²SCAN, since our DFT code can't add it with our PAW files that hold 4f electrons in the core.", "r²SCAN can choose the wrong magnetic order, or give one to a crystal that really has none."], "caution": "The crystal's structure or ground state is in some doubt; see the notes after the results.", "structure": {"cell": {"a": 5.973, "b": 9.836, "c": 3.579}, "sites": [["Pm", "4g", 0.0694, 0.322, 0], ["Np", "2b", 0, 0, 0.5], ["N", "4g", 0.224, 0.0479, 0], ["N", "4h", 0.1346, 0.8123, 0.5]], "relaxed_in": "r²SCAN", "starting_structure": "a calculated one from the Alexandria database"}, "values": {"band_gap_eV": 2.18, "gap_type": "indirect", "least_direct_gap_eV": 2.51, "band_gap_with_spin_orbit_eV": null}, "ground_state": {"method": "r²SCAN", "program": "our DFT code", "energy_above_hull_meV_per_atom": 0, "band_gap_eV": 1.02, "band_gap_with_spin_orbit_eV": 0.82, "magnetic_order_without_4f_moments": "antiferromagnetic"}, "notes_on_the_results": {"notes": ["HSE06 with spin–orbit coupling isn't set up here for magnets. The change that the coupling makes in VASP's r²SCAN would leave a gap of 1.97 eV, but what it does to this partly filled shell there needn't hold in HSE06.", "The remaining notes are on the crystal's structure and ground state.", "The ground state's band edges weren't searched for again with spin–orbit coupling, so its gap with that may be too wide."]}, "run_times": {"this_property": ["Our DFT code, HSE06 single point with band energies, 2 runs (28 atoms, 24 k-points, bands at 5 k-points, spin-polarised): 7.9 to 20 min each on 16 vCPUs.", "Our DFT code, PBEsol+U single point, 2 runs (28 atoms, 8 k-points, spin-polarised): 21 to 29 s each on 4 vCPUs (Intel Xeon).", "Our DFT code, PBEsol+U search for the lowest filling of the orbitals (28 atoms, 8 k-points, spin-polarised, light settings): 65 s on 4 vCPUs (Intel Xeon).", "Together these used 7.6 vCPU-hours."]}}